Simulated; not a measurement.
{"formula": "Ga3Al2P3S3", "space_group": "Pmm2", "property": "surface energy and band edges", "of": {"face": "(0 1 1)", "terminations": ["half a plane of Ga, with P at 1.25 Å beneath it as cut", "half a plane of Ga, with PS at 0.33 Å beneath it as cut"]}, "method": {"name": "r²SCAN on a slab", "program": "dft"}, "notes": ["The cut leaves half of one plane on each side, and a face that ends in a whole plane can have very different values.", "The cut breaks 4.2 Ga–P (2.34 to 2.36 Å), 2.1 Al–P (2.39 Å) and 2.1 Ga–S (2.32 Å) bonds per nm², for the two new faces together.", "The slab's two sides differ, so its energy and stress are their means, and any pair of numbers is in the order of the terminations.", "The slab is bare and stoichiometric. A learned potential (PET-OMat) chose its cut.", "The remaining notes are on the crystal's structure and ground state.", "The gap in r²SCAN is typically 20 to 30% too narrow, by our tests."], "caution": "Some of these results are doubtful; see the notes after them.", "structure": {"cell": {"a": 3.784, "b": 11.364, "c": 5.423}, "sites": [["Ga", "1a", 0, 0, 0], ["Ga", "2h", 0.5, 0.1678, 0.492], ["Al", "2g", 0, 0.344, 0.9824], ["P", "1c", 0.5, 0, 0.7445], ["P", "2g", 0, 0.1737, 0.2393], ["S", "1b", 0, 0.5, 0.2175], ["S", "2h", 0.5, 0.3362, 0.7348]], "relaxed_in": "r²SCAN", "starting_structure": "a calculated one, made by putting other elements into a structure from the Materials Project or the Crystallography Open Database and relaxing it with the learned potential PET-OMat", "slab": {"atoms": 110, "thickness_A": 24.5, "surface_cell": {"a": 7.57, "b": 12.59, "gamma": 90.0}}}, "values": {"mean_surface_energy_J_per_m2": null, "ionisation_energy_eV": null, "electron_affinity_eV": null}, "ground_state": {"method": "r²SCAN", "program": "dft", "energy_above_hull_meV_per_atom": 37, "magnetic_order": "none"}, "notes_on_the_results": {"notes": ["As cut, the slab has an electric field inside, from a polar cut or from charge that passes between its sides, and it wasn't relaxed. Another termination of this face needn't have one. Such a field tilts a slab's levels, and makes its energy depend on its thickness. So its figures are unreliable, and none is given as a value."], "on_the_method": {"known_error": "None applies, since it gives no value."}}, "run_times": {"this_property": ["The learned potential PET-OMat, first guess at the structure, which DFT may not use (11 atoms): 11 s on 4 vCPUs (Intel Xeon).", "The learned potential PET-OMat, screening and relaxations of candidate slabs, 5 runs (at most 128 atoms): from 35 s (1 face) to 6.0 min (13 faces) on 16 vCPUs, summing to 11 min.", "r²SCAN single point, 9 runs: from 6 s (11 atoms, 12 k-points, cell with vacuum) to 20 s (22 atoms, 24 k-points, cell with vacuum) on 4 vCPUs (AMD EPYC), summing to 1.8 min.", "r²SCAN single point, 19 runs: from 17 s (66 atoms, 6 k-points, cell with vacuum) to 5.6 min (99 atoms, 30 k-points, cell with vacuum) on 16 vCPUs, summing to 30 min.", "r²SCAN relaxation in a fixed cell (11 atoms, 15 k-points, cell with vacuum, 5 steps): 10 s on 4 vCPUs (AMD EPYC).", "r²SCAN relaxation in a fixed cell (22 atoms, 15 k-points, cell with vacuum, 5 steps): 12 s on 16 vCPUs (Intel Xeon).", "r²SCAN single point with band energies (22 atoms, 24 k-points, bands at 33 k-points, cell with vacuum): 15 s on 16 vCPUs (AMD EPYC).", "r²SCAN single point with band energies, 2 runs (11 atoms, bands at 1 k-point): 7 s (36 k-points) and 7 s (32 k-points) on 4 vCPUs (AMD EPYC).", "HSE06 single point with band energies (11 atoms, 36 k-points, bands at 4 k-points): 9 s on 16 vCPUs (AMD EPYC).", "HSE06 single point (11 atoms, 12 k-points, cell with vacuum): 12 s on 16 vCPUs (AMD EPYC).", "Together these used 11 vCPU-hours.", "These runs were for 9 cuts of its faces together."]}}